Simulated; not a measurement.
{"formula": "Pd7Cu4Au", "space_group": "P-3m1", "property": "orbital make-up of the electronic states", "method": {"name": "r²SCAN, with Löwdin's projections of the states", "program": "our DFT code", "known_error": "In our tests on 61 crystals, our DFT code and VASP agreed within 0.05 eV on a centre and 1 point on a share nine times in ten, but another choice of orbitals often changes a share by 10 to 60% of itself, and typically moves a centre by 0.1 eV, or by 0.3 for an early metal's d and 0.7 for a metal's p."}, "notes": ["Our DFT code projects the states on free atoms' orbitals, made orthogonal by Löwdin's method, and our own script averages over energy, so counts and shares are approximate.", "A shell's centre is the mean energy of the middle 80% of its filled states, over all its element's atoms, and its marks are the means around their 10% and 90% points. Its count includes its share of the bonds, so a formally empty shell has one too.", "Energies are from the Fermi level, and states are counted down to −12 eV. A shell may have gaps between its marks, so its centre is a mean and needn't be a level. Weight in a distant band can pull a mark far out, and the centre too.", "Densities of states are of both spins, and are converged to about 5%, except beside narrow peaks and in dips. Those at the Fermi level are averaged over about 0.1 eV, so beside a steep edge they take in its tail.", "The rest of the states lies in shells that aren't named, such as most elements' outer s, or in no orbital, as between the atoms. Most metals' empty p shells aren't projected on, so their neighbours' counts and shares take in part of that weight.", "These states are calculated without spin–orbit coupling, which would split Au 5d."], "structure": {"cell": {"a": 4.3, "c": 10.628}, "sites": [["Pd", "1a", 0, 0, 0], ["Pd", "2c", 0, 0, 0.2498], ["Pd", "2d", "1/3", "2/3", 0.1433], ["Pd", "2d", "1/3", "2/3", 0.4013], ["Cu", "2d", "1/3", "2/3", 0.666], ["Cu", "2d", "1/3", "2/3", 0.9025], ["Au", "1b", 0, 0, 0.5]], "relaxed_in": "r²SCAN", "starting_structure": "a calculated one from the Alexandria database"}, "values": {"filled_shells": {"Pd 4d": {"electrons_per_atom": 9.4, "centre_eV": -2.33, "lower_mark_eV": -4.5, "upper_mark_eV": -0.5}, "Cu 3d": {"electrons_per_atom": 9.8, "centre_eV": -1.98, "lower_mark_eV": -3.6, "upper_mark_eV": -0.8}, "Au 5d": {"electrons_per_atom": 9.7, "centre_eV": -4.12, "lower_mark_eV": -5.4, "upper_mark_eV": -1.3}}, "states_at_the_fermi_level_per_eV_per_atom": 0.69, "mean_states_per_eV_per_atom_in_ranges_from_the_fermi_level": {"−1.5 to 0 eV": 2.26, "−0.3 to 0 eV": 1.51, "0 to 0.3 eV": 0.41, "0 to 1.5 eV": 0.3}, "shares_at_the_fermi_level_percent": {"Pd 4d": 67, "Cu 3d": 17, "Au 5d": 4, "the rest": 12}, "states_at_the_fermi_level_per_eV_per_atom_of_its_element": {"Pd 4d": 0.79, "Cu 3d": 0.36, "Au 5d": 0.36}}, "ground_state": {"method": "r²SCAN", "program": "our DFT code", "energy_above_hull_meV_per_atom": 58, "magnetic_order": "none"}, "notes_on_the_results": {"notes": ["Within 1.5 eV of the Fermi level the density of states, per eV and atom and averaged over about 0.1 eV, is highest (3.12) at −1.30 eV. It stays above half of that from −2.03 to −0.18 eV, which reaches beyond those 1.5 eV. Within 1.5 eV of the Fermi level it is lowest (0.25) at +0.50 eV."]}, "run_times": {"this_property": ["Our DFT code, r²SCAN single point with density of states (12 atoms, 400 k-points, 2,268-point k-mesh for the density of states): 22 s on 16 vCPUs (AMD EPYC)."]}}